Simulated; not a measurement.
{"material": "amorphous SiO₂/largely crystalline HfO₂ with an oxide layer of Li", "family": "dipole layers between amorphous silica and largely crystalline hafnia", "design": {"dopant": "Li", "codopant": null, "share": 50}, "added_cations_1e14_per_cm2": {"Li": 7.26}, "method": "Learned potentials made this structure. NEP89 quenched the two films, and PET-MAD relaxed them, and then, with every mass set to 25 u, melted the middle of the stack at 5000 K, held it at 3200 K for 4.5 ps, cooled it to 1400 K in 9 ps and then to 100 K, and relaxed it. r²SCAN at 500 eV (PAW, Γ point, dipole correction) then relaxed it for up to 12 steps, towards 0.12 eV/Å. Atoms tagged 0 stayed where the potentials put them, and those tagged 2 moved as one body. The undoped stacks' and crystalline oxides' values were calculated beforehand in the DFT code, with the same PAW files. A threshold shift is the vacuum step of a blank, which is the same stack with a layer of HfO₂, less this stack's.", "check_against_measurements": "This method missed its check: for six elements, differences between mean shifts were 0.32 V off, where 0.25 was allowed and predicting no change gives 0.44. That supports a large change's direction, and not its size. The other quantities are unchecked. No measured shift was compared for Li.", "limits": "There is no silicon channel, gate metal or fixed charge, and the layer was put at the interface by hand. The potentials have no explicit long-range electrostatics. PET-MAD's energies favour large dipoles more than r²SCAN's do, so it probably exaggerates differences between layers. The slab's free faces can set its gap. The melt's height is fixed by an assumed volume for each oxide, which the added thickness mostly repeats.", "note": "This is one small glass. Its step scatters from glass to glass by 0.6 to 1.2 V, depending on the layer, so only the mean of many is a prediction. A state's shares are as the DFT code divides it among the atoms, and another division would give other shares.", "zero_of_the_shifts": "The blank only adds HfO₂ to HfO₂, which should shift nothing, yet its vacuum step lies 0.26 ± 0.05 V from that of the stack with no layer, for an unknown cause. So the zero of these shifts is unsure by about that much, and those from the blank were mostly more negative than the measured ones.", "threshold_shift_of_all_cells_V": {"mean": -0.852, "standard_error": 0.079, "cells": 126, "mean_from_the_stack_with_no_layer": -0.586}, "r2SCAN": {"vacuum_step_hafnia_less_silica_eV": -1.23, "slab_gap_eV": 4.016, "highest_filled_state_shares": {"O": 0.95, "Si": 0.01, "Hf": 0.04, "Li": 0.01}, "lowest_empty_state_shares": {"O": 0.39, "Si": 0.0, "Hf": 0.59, "Li": 0.02}, "threshold_shift_V": -0.198, "largest_force_left_eV_per_angstrom": 0.08, "dopants": {"Li": {"effective_coordination_number": 3.53, "oxygen_bond_angstrom": 2.022, "share_of_its_oxygens_on_Si": 0.5, "share_of_its_oxygens_on_Hf": 0.77}}, "Si_O_Si_bridges": 41, "oxygens_on_one_Si": 14, "O_O_bonds": 0}, "structure_from_the_learned_potentials": {"cell_angstrom": [10.5, 10.5, 27.0], "elements": "O Si Si Si O O O Si O O O Si Si O Si O Si Si Si O Si O O Si O O O Si Si O O O O O Si O O Si O O Si O O O O Si O O Si O O O O Si O Si O O O Si Si O O Si O O O O O O O O O O O O O O O Hf O O O Hf O O O Hf O O Hf O Hf O O O O Hf O O O Hf O O Hf O O Hf Hf Hf O O O Hf O Hf O O O O O Hf Hf Hf Hf O O O Hf Hf O O Hf O O O Hf Hf Hf O Hf O O O Li O Li O Li O Li O Li Li Li Li", "tags": "001111000001101110010001101001100011101001111100110101001111100011011110122121111112121212212111211222211221211221212212121221111222122211212221111111111111", "positions_angstrom": [[3.377, 3.662, 5.732], [4.443, 4.417, 6.716], [6.982, 6.383, 8.938], [9.96, 1.863, 13.304], [9.819, 7.249, 11.926], [7.063, 1.07, 11.358], [4.053, 10.207, 8.181], [3.452, 9.07, 7.178], [10.32, 10.194, 5.546], [0.429, 7.787, 6.829], [9.6, 4.135, 7.044], [3.11, 9.334, 12.092], [4.731, 10.207, 9.663], [0.727, 4.237, 5.088], [6.751, 6.629, 14.137], [4.497, 1.176, 10.363], [0.833, 7.429, 11.224], [1.226, 7.245, 8.177], [0.24, 4.218, 8.162], [0.2, 4.797, 13.18], [5.361, 7.169, 6.66], [0.87, 9.965, 8.001], [9.397, 2.346, 5.055], [8.246, 7.666, 11.539], [0.852, 1.403, 9.73], [4.699, 8.564, 6.274], [6.115, 3.04, 10.062], [9.644, 3.925, 5.457], [10.428, 0.563, 8.676], [3.926, 8.446, 13.137], [8.99, 0.228, 9.406], [4.219, 6.012, 6.593], [7.773, 5.666, 7.688], [6.551, 6.678, 5.668], [0.251, 2.651, 10.607], [3.93, 4.125, 10.833], [10.121, 3.709, 9.557], [0.819, 9.331, 6.5], [5.222, 5.963, 14.05], [2.749, 7.837, 8.016], [1.814, 3.294, 5.935], [7.956, 7.025, 10.05], [9.765, 2.072, 11.699], [9.557, 0.369, 13.682], [3.539, 6.307, 16.455], [1.566, 4.694, 12.367], [6.019, 4.172, 6.323], [0.948, 5.666, 8.274], [7.688, 10.411, 10.372], [6.348, 9.966, 9.522], [9.992, 1.498, 7.422], [8.216, 9.261, 11.348], [1.41, 1.772, 5.524], [4.99, 4.184, 9.677], [2.364, 9.515, 6.05], [7.235, 5.285, 6.178], [2.956, 0.369, 12.656], [1.517, 3.371, 11.3], [0.647, 7.727, 9.631], [5.694, 1.966, 11.206], [8.814, 3.247, 15.436], [4.112, 3.984, 8.241], [5.928, 7.349, 8.188], [10.37, 1.303, 5.841], [5.952, 5.46, 9.732], [5.144, 2.342, 12.712], [1.483, 3.366, 7.533], [7.117, 7.324, 12.65], [3.936, 9.233, 10.665], [7.301, 2.991, 15.997], [1.698, 6.056, 11.455], [8.346, 4.826, 5.062], [1.226, 3.528, 17.351], [3.453, 5.218, 20.128], [10.452, 10.468, 20.125], [3.353, 1.937, 15.581], [6.952, 7.746, 19.937], [8.032, 5.678, 14.325], [1.816, 1.171, 18.241], [3.563, 2.199, 17.596], [5.162, 6.584, 18.403], [1.856, 8.769, 17.961], [9.004, 3.666, 18.075], [10.453, 3.744, 21.513], [5.25, 1.178, 18.168], [8.701, 2.451, 21.885], [3.555, 8.824, 15.838], [1.702, 1.081, 20.407], [2.815, 4.185, 13.328], [5.202, 7.703, 21.893], [3.453, 3.743, 21.51], [0.996, 2.171, 13.809], [5.204, 1.08, 20.407], [10.491, 6.838, 16.452], [0.0, 10.059, 16.703], [9.258, 8.208, 14.547], [3.451, 2.492, 19.924], [10.436, 1.908, 17.802], [9.816, 4.531, 15.704], [1.706, 4.891, 21.944], [3.452, 10.465, 20.122], [8.703, 6.336, 20.424], [1.702, 2.45, 21.878], [4.737, 3.777, 17.606], [3.662, 7.916, 17.683], [8.703, 10.147, 21.941], [10.453, 5.22, 20.132], [9.037, 9.931, 15.314], [10.452, 9.0, 21.52], [10.037, 6.346, 14.444], [6.569, 7.596, 15.489], [5.203, 2.45, 21.879], [10.445, 2.496, 19.926], [6.93, 10.45, 17.68], [5.203, 4.89, 21.943], [10.448, 8.277, 17.833], [10.444, 7.747, 19.938], [8.7, 7.704, 21.899], [6.909, 5.336, 17.051], [6.951, 2.494, 19.925], [8.727, 2.843, 13.854], [8.702, 1.084, 20.41], [6.934, 3.632, 17.878], [5.205, 6.332, 20.421], [6.954, 3.743, 21.512], [8.321, 8.911, 17.511], [5.582, 8.947, 17.639], [8.871, 6.512, 18.366], [3.049, 2.099, 13.613], [3.453, 8.999, 21.516], [6.955, 5.219, 20.129], [1.704, 10.146, 21.938], [10.436, 5.149, 17.68], [5.202, 10.146, 21.939], [1.7, 7.704, 21.891], [8.704, 4.892, 21.945], [3.401, 7.183, 14.612], [6.964, 7.256, 17.577], [6.953, 8.998, 21.519], [1.55, 6.852, 14.222], [1.703, 6.333, 20.421], [6.954, 10.466, 20.125], [3.45, 7.744, 19.936], [7.111, 0.096, 15.726], [5.107, 5.219, 16.188], [9.744, 1.991, 15.952], [1.942, 9.966, 16.515], [1.566, 6.148, 18.403], [3.294, 5.164, 18.021], [1.616, 8.715, 11.818], [2.959, 2.638, 10.131], [8.566, 1.06, 18.328], [6.791, 2.13, 14.014], [1.007, 3.505, 15.305], [4.543, 4.694, 12.558], [5.483, 9.217, 15.505]]}, "structure_after_r2SCAN": {"cell_angstrom": [10.5, 10.5, 27.0], "elements": "O Si Si Si O O O Si O O O Si Si O Si O Si Si Si O Si O O Si O O O Si Si O O O O O Si O O Si O O Si O O O O Si O O Si O O O O Si O Si O O O Si Si O O Si O O O O O O O O O O O O O O O Hf O O O Hf O O O Hf O O Hf O Hf O O O O Hf O O O Hf O O Hf O O Hf Hf Hf O O O Hf O Hf O O O O O Hf Hf Hf Hf O O O Hf Hf O O Hf O O O Hf Hf Hf O Hf O O O Li O Li O Li O Li O Li Li Li Li", "tags": "001111000001101110010001101001100011101001111100110101001111100011011110122121111112121212212111211222211221211221212212121221111222122211212221111111111111", "positions_angstrom": [[3.377, 3.662, 5.732], [4.443, 4.417, 6.716], [6.982, 6.371, 8.926], [10.048, 1.58, 13.141], [9.872, 7.139, 11.873], [7.096, 1.005, 11.326], [4.053, 10.207, 8.181], [3.452, 9.07, 7.178], [10.32, 10.194, 5.546], [0.429, 7.787, 6.829], [9.6, 4.135, 7.044], [3.24, 9.104, 12.045], [4.776, 10.139, 9.635], [0.727, 4.237, 5.088], [6.829, 6.325, 13.96], [4.536, 1.102, 10.334], [0.888, 7.316, 11.187], [1.226, 7.245, 8.177], [0.24, 4.218, 8.162], [0.212, 4.557, 12.986], [5.361, 7.169, 6.66], [0.87, 9.965, 8.001], [9.397, 2.346, 5.055], [8.31, 7.577, 11.487], [0.926, 1.395, 9.645], [4.699, 8.564, 6.274], [6.156, 2.98, 9.985], [9.644, 3.925, 5.457], [10.428, 0.563, 8.676], [4.063, 8.14, 13.013], [9.014, 0.186, 9.401], [4.219, 6.012, 6.593], [7.773, 5.666, 7.688], [6.551, 6.678, 5.668], [0.317, 2.608, 10.553], [3.986, 4.021, 10.815], [10.147, 3.693, 9.56], [0.819, 9.331, 6.5], [5.33, 5.63, 13.834], [2.749, 7.837, 8.016], [1.814, 3.294, 5.935], [8.012, 6.98, 9.992], [9.836, 1.909, 11.569], [9.714, 0.048, 13.44], [3.641, 5.881, 16.215], [1.644, 4.574, 12.283], [6.019, 4.172, 6.323], [0.948, 5.666, 8.274], [7.72, 10.341, 10.349], [6.392, 9.915, 9.476], [9.992, 1.498, 7.422], [8.229, 9.175, 11.32], [1.41, 1.772, 5.524], [5.031, 4.147, 9.658], [2.364, 9.515, 6.05], [7.235, 5.285, 6.178], [3.141, 0.121, 12.642], [1.626, 3.257, 11.215], [0.651, 7.72, 9.625], [5.738, 1.908, 11.133], [8.881, 2.852, 15.29], [4.112, 3.984, 8.241], [5.928, 7.349, 8.188], [10.37, 1.303, 5.841], [5.969, 5.432, 9.719], [5.186, 2.268, 12.641], [1.483, 3.366, 7.533], [7.184, 7.173, 12.568], [4.029, 9.098, 10.6], [7.356, 2.589, 15.815], [1.726, 5.916, 11.325], [8.346, 4.826, 5.062], [1.305, 3.044, 17.09], [3.568, 4.739, 19.895], [10.566, 9.988, 19.892], [3.499, 1.65, 15.384], [7.066, 7.266, 19.705], [8.125, 5.392, 14.102], [1.963, 0.711, 18.016], [3.677, 1.792, 17.405], [5.255, 6.115, 18.172], [1.926, 8.282, 17.768], [9.108, 3.214, 17.856], [10.567, 3.265, 21.281], [5.34, 0.734, 17.95], [8.816, 1.971, 21.652], [3.628, 8.409, 15.661], [1.817, 0.602, 20.175], [2.855, 4.04, 13.287], [5.316, 7.224, 21.661], [3.568, 3.264, 21.278], [1.074, 1.928, 13.648], [5.319, 0.601, 20.175], [10.635, 6.407, 16.278], [0.112, 9.741, 16.582], [9.38, 7.93, 14.492], [3.566, 2.012, 19.692], [10.559, 1.402, 17.559], [9.884, 4.135, 15.517], [1.821, 4.411, 21.712], [3.567, 9.986, 19.889], [8.817, 5.857, 20.192], [1.816, 1.971, 21.646], [4.869, 3.358, 17.455], [3.753, 7.466, 17.471], [8.817, 9.668, 21.709], [10.568, 4.741, 19.9], [9.176, 9.704, 15.128], [10.566, 8.521, 21.288], [10.094, 6.048, 14.295], [6.631, 7.22, 15.34], [5.317, 1.97, 21.647], [10.56, 2.016, 19.694], [7.016, 10.025, 17.469], [5.318, 4.41, 21.711], [10.505, 7.866, 17.627], [10.558, 7.268, 19.706], [8.814, 7.225, 21.667], [7.036, 4.926, 16.847], [7.066, 2.014, 19.692], [8.778, 2.498, 13.705], [8.816, 0.604, 20.178], [7.044, 3.233, 17.703], [5.319, 5.853, 20.189], [7.068, 3.263, 21.28], [8.418, 8.502, 17.337], [5.673, 8.518, 17.464], [8.99, 6.073, 18.145], [3.13, 1.896, 13.473], [3.567, 8.519, 21.284], [7.069, 4.739, 19.897], [1.818, 9.666, 21.706], [10.563, 4.688, 17.482], [5.316, 9.666, 21.707], [1.814, 7.225, 21.659], [8.819, 4.412, 21.713], [3.484, 6.786, 14.404], [7.064, 6.841, 17.382], [7.067, 8.519, 21.287], [1.619, 6.525, 13.996], [1.817, 5.854, 20.189], [7.068, 9.986, 19.892], [3.565, 7.264, 19.704], [7.215, -0.286, 15.519], [5.231, 4.819, 16.019], [9.766, 1.539, 15.739], [2.057, 9.531, 16.369], [1.729, 5.624, 18.181], [3.473, 4.741, 17.813], [1.717, 8.554, 11.811], [2.975, 2.629, 9.91], [8.669, 0.61, 18.11], [6.823, 1.842, 13.93], [1.113, 3.251, 15.089], [4.657, 4.368, 12.539], [5.554, 8.836, 15.261]]}, "run_times": ["melt and quench of 2 cells with the learned potential PET-MAD, 64 runs (156 atoms): 1,979 to 5,468 s each on 4 vCPUs (AMD EPYC, Intel Xeon).", "r²SCAN relaxation, 126 runs (156 atoms): 79 to 797 s each on 16 vCPUs (AMD EPYC, Intel Xeon).", "HSE06 single point, 4 runs (156 atoms): 360 to 636 s each on 16 vCPUs (AMD EPYC, Intel Xeon)."]}